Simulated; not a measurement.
{"formula": "LiTl2RuCl6", "space_group": "P-3m1", "property": "altermagnetism and spin splitting", "method": {"name": "r²SCAN+rVV10", "program": "dft", "known_error": "Its classing of a given order agreed with a second analysis for all 137 antiferromagnets in our tests, so it is as sure as the calculated order and structure."}, "notes": ["These values belong to the calculated collinear order, which may well not be the real one, and another order would have others.", "The values leave out spin–orbit coupling.", "The remaining notes are on the crystal's structure and ground state.", "Without a U, the gap in r²SCAN+rVV10 of a compound with moments on an open d shell can be several times too narrow.", "The magnetic orders were compared without spin–orbit coupling, which is strong on Ru, and can change which is lowest.", "r²SCAN+rVV10 can choose the wrong magnetic order, or give one to a crystal that really has none."], "caution": "The crystal's structure or ground state is in some doubt; see the notes after the results.", "values": {"is_altermagnet": false, "largest_spin_moment_within_a_sphere_μB": 0.72}, "structure": {"cell": {"a": 6.829, "c": 5.883}, "sites": [["Li", "1a", 0, 0, 0], ["Tl", "2d", "1/3", "2/3", 0.2857], ["Ru", "1b", 0, 0, 0.5], ["Cl", "6i", 0.1634, 0.8366, 0.7327]], "relaxed_in": "r²SCAN+rVV10", "starting_structure": "a calculated one, made by putting other elements into a structure from the Materials Project or the Crystallography Open Database and relaxing it with the learned potential PET-OMat"}, "ground_state": {"method": "r²SCAN+rVV10", "program": "dft", "energy_above_hull_meV_per_atom": 8, "magnetic_order": "antiferromagnetic"}, "notes_on_the_results": {"notes": ["In the calculated order, spins are opposed in all of the Ru–Ru pairs at 5.88 Å and in 2/3 at 6.83 Å. The real crystal's pattern can be another.", "It isn't an altermagnet, since a translation takes one spin's atoms to the other's, which makes the two spins' bands the same at every k-point. None of the orders that were searched is one.", "The remaining notes are on the crystal's structure and ground state.", "In its magnetic order, a distortion strains the crystal by up to 0.9% and shifts atoms by up to 0.02 Å, which is averaged out in the structure that is given."]}}